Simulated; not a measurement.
{"formula": "LiPbNpO5", "space_group": "C2/c", "property": "relaxed structure and formation energy", "method": {"name": "r²SCAN", "program": "dft", "known_error": "On compounds of Pa to Cm in our tests, with or without rVV10, it missed over 50 measured formation enthalpies by 0.07 to 0.08 eV per atom and 147 volumes by 2.2% on average."}, "notes": ["A learned potential took the relaxation's first steps, and DFT finished it. No distortion of lower symmetry was looked for, except any that an order of spins or orbitals brings, so the crystal may be unstable against one.", "The values with spin–orbit coupling rest on a further run, with no atom moved. All the others leave it out. With Pa to Cm we haven't tested the coupling's effect on the formation energy against measurement, and it can differ much between functionals and between programs.", "The hull is built from a list of measured and predicted phases of these elements, in the same method. Most of those were relaxed by a learned potential and then loosely by DFT, which in a few left the potential's cell as it was.", "In our tests the cohesive energies of Th to Cm missed by up to 1 eV per atom.", "Without spin–orbit coupling, which lowers free atoms of Tl, Pb, Bi and Po, the cohesive energy is too high.", "A label such as O1 counts that element's sites, in the structure's order.", "The formation energy is relative to bcc Li, fcc Pb, α-Np and O₂ molecules.", "Our list of phases has no other structure of this formula, so none was compared.", "Neptunium has no stable isotope, so this crystal is radioactive.", "Where empty 5f levels set the gap, that in r²SCAN can be far narrower than a hybrid functional's, and we haven't tested it against measurement.", "With spin–orbit coupling a gap in r²SCAN is usually too narrow, so it needn't be nearer the real one than the gap without."], "values": {"formation_energy_eV_per_atom": -2.261, "energy_above_hull_meV_per_atom": 77, "cohesive_energy_eV_per_atom": 5.13, "band_gap_eV": 1.32, "gap_is_direct": false, "least_direct_gap_eV": 1.36, "density_g_per_cm3": 7.17, "volume_Å3_per_atom": 15.37, "magnetic_order": "none", "formation_energy_with_spin_orbit_eV_per_atom": -2.263, "band_gap_with_spin_orbit_eV": 1.08, "least_direct_gap_with_spin_orbit_eV": 1.09, "dimensions_of_bonding": 3, "is_polar": false, "nearest_neighbours_Å": {"Np–O": 1.88, "Li–O": 2.0, "Pb–O": 2.31}, "neighbours": {"Li": "4 O at 2.00 Å [LiO₄ tetrahedron, angles 99 to 115°]", "Pb": "7 O at 2.31 to 2.83 Å", "Np": "6 O (2 at 1.88, 2 at 2.01 and 2 at 2.16 Å) [NpO₆ octahedron, uneven bonds, angles 85 to 95°]", "O1": "2 Np at 2.16 Å and 1 Pb at 2.31 Å", "O2": "1 Np at 1.88 Å, 1 Li at 2.00 Å and 1 Pb at 2.75 Å", "O3": "1 Li at 2.00 Å, 1 Np at 2.01 Å and 2 Pb at 2.55 and 2.83 Å"}, "shortest_distances_of_other_pairs_Å": {"Li–Np": 3.56, "Li–Pb": 3.58, "Pb–Np": 3.65}, "lowest_mixture_of_other_formulas": [{"formula": "Li2NpO4", "space_group": "Pnma", "share_of_atoms": 0.438, "formation_energy_eV_per_atom": -2.779, "structure_is_by_analogy": true}, {"formula": "PbNpO4", "space_group": "Pbcm", "share_of_atoms": 0.375, "formation_energy_eV_per_atom": -2.509, "structure_is_by_analogy": true}, {"formula": "PbO2", "space_group": "P4_2/mnm", "share_of_atoms": 0.188, "formation_energy_eV_per_atom": -0.964, "structure_is_from": "the Materials Project"}], "energy_above_that_mixture_meV_per_atom": 77}, "structure": {"cell": {"a": 7.083, "b": 9.531, "c": 8.07, "beta": 115.49}, "sites": [["Li", "4e", 0, 0.0561, 0.25], ["Pb", "4e", 0, 0.4322, 0.25], ["Np", "4c", 0.25, 0.25, 0], ["O", "4e", 0, 0.6747, 0.25], ["O", "8f", 0.0556, 0.1919, 0.0877], ["O", "8f", 0.2471, 0.4439, 0.0957]], "relaxed_in": "r²SCAN", "before_relaxation": {"source": "a calculated one from the Alexandria database", "space_group": "C2/c", "cell": {"a": 7.204, "b": 9.635, "c": 8.1, "beta": 115.42}, "sites": [["Li", "4e", 0, 0.0564, 0.25], ["Pb", "4e", 0, 0.4326, 0.25], ["Np", "4c", 0.25, 0.25, 0], ["O", "4e", 0, 0.6785, 0.25], ["O", "8f", 0.0576, 0.1941, 0.0918], ["O", "8f", 0.247, 0.4442, 0.0934]]}}, "notes_on_the_results": {"notes": ["Through its 4 O, Li shares an edge with 1 Pb, and corners with 4 Pb and 4 Np. Through its 7 O, Pb shares edges with 1 Li, 2 Pb and 4 Np, and corners with 4 Li. Through its 6 O, Np shares edges with 4 Pb, and corners with 4 Li and 2 Np (Np–O–Np 141°).", "No moments survive from a start with parallel spins.", "The band gap is indirect, from a point near k = (0.58, 0.29, −0.59) to Γ. The least direct gap lies at the zone-boundary point k = (0.5, 0.5, −0.5). Here k is in the reciprocal axes of the conventional cell."]}, "run_times": {"relaxation_and_ground_state": ["The learned potential PET-OMat, first guess at the structure, which DFT may not use (16 atoms): 10 s on 4 vCPUs (Intel Xeon).", "r²SCAN single point, 2 runs (16 atoms): 15 s (30 k-points) and 77 s (45 k-points, spin-polarised) on 4 vCPUs (Intel Xeon).", "r²SCAN single point, 2 runs (16 atoms): 9 s (160 k-points) and 37 s (45 k-points, spin-polarised) on 16 vCPUs (Intel Xeon).", "r²SCAN relaxation (16 atoms, 45 k-points, 9 steps): 51 s on 16 vCPUs (Intel Xeon).", "r²SCAN single point with band energies (16 atoms, 45 k-points, bands at 109 k-points): 10 s on 16 vCPUs (AMD EPYC).", "r²SCAN single point with band energies (16 atoms, 45 k-points, bands at 40 k-points): 29 s on 4 vCPUs (Intel Xeon).", "r²SCAN+SOC single point with band energies, 2 runs (16 atoms, 30 k-points): 29 s (bands at 13 k-points) and 4.5 min (with a search for the band edges over many further k-points) on 16 vCPUs (AMD EPYC).", "Together these used 1.9 vCPU-hours."]}}